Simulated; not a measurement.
{"formula": "Fe7Co", "space_group": "P4/mmm", "property": "surface energy and work function", "of": {"face": "(1 0 1)", "terminations": ["half a plane of Fe, with 2 Fe at 0.82 Å and FeCo at 1.65 Å beneath it as cut", "half a plane of Fe, with 2 Fe at 0.82 Å and FeCo at 1.65 Å beneath it as cut"]}, "method": {"name": "r²SCAN on a slab", "program": "dft", "known_error": "In our r²SCAN tests on four faces of Fe and Ni, work functions were 0.25 to 1.0 eV too low, and Fe's mean surface energy matched measurement; other magnets' are untested."}, "notes": ["The slab was started in the crystal's magnetic order, and no other was tried at the face.", "The surface stress is rough: in our test on one face of a metal, it went from 0.8 to 1.9 N/m with the mesh and the thickness.", "The moments are sizes, for each element's outermost atoms, however deep those lie. Each is within a sphere whose radius is about 0.4 of its atom's shortest bond, so a change in that bond at the face changes the value by that alone.", "The cut leaves half of one plane on each side, and a face that ends in a whole plane can have very different values.", "The cut breaks 67.5 Fe–Fe (2.45 to 2.92 Å) and 17.8 Fe–Co (2.45 to 2.87 Å) bonds per nm², for the two new faces together.", "The slab's two sides end in the same planes, but their atoms may lie differently, so its energy and stress are their means, and any pair of numbers has one for each.", "The slab is bare and stoichiometric. A learned potential (PET-OMat) chose its cut and starting positions, from which r²SCAN relaxed it, with its middle held. A reconstruction may have been missed, and no other thickness was tried.", "The remaining notes are on the crystal's structure and ground state.", "r²SCAN puts the magnetic metals Cr, Fe and Co too low in energy beside many of their compounds, so one that has been made can seem unstable, most of all where that element is among its competing phases.", "r²SCAN can give a metal moments that are too large, or that the real one lacks, and can choose the wrong order."], "structure": {"cell": {"a": 4.017, "c": 5.747}, "sites": [["Fe", "1a", 0, 0, 0], ["Fe", "1b", 0, 0, 0.5], ["Fe", "1c", 0.5, 0.5, 0], ["Fe", "4i", 0, 0.5, 0.2544], ["Co", "1d", 0.5, 0.5, 0.5]], "relaxed_in": "r²SCAN", "starting_structure": "a calculated one from the Alexandria database", "slab": {"atoms": 64, "thickness_A": 13.2, "surface_cell": {"a": 4.02, "b": 14.02, "gamma": 90.0}}}, "values": {"mean_surface_energy_J_per_m2": 2.77, "work_function_eV": [3.88, 3.9], "mean_tensile_surface_stress_averaged_over_directions_N_per_m": 1.4, "outer_atoms_move_out_from_slab_middle_A": [{"Fe": -0.15}, {"Fe": -0.13}], "moment_within_spheres_of_topmost_atoms_μB": [{"Fe": 3.05, "Co": 1.91}, {"Fe": 3.04, "Co": 1.9}], "their_moment_within_spheres_in_the_crystal_μB": [{"Fe": 2.71, "Co": 1.93}, {"Fe": 2.71, "Co": 1.93}]}, "ground_state": {"method": "r²SCAN", "program": "dft", "energy_above_hull_meV_per_atom": 7, "magnetic_order": "ferromagnetic"}, "notes_on_the_results": {"notes": ["Another cut of this face gives 2.81 J/m², as the mean of its two sides.", "Another cut of this face gives 2.75 J/m²."]}, "run_times": {"this_property": ["The learned potential PET-OMat, first guess at the structure, which DFT may not use (8 atoms): 8 s on 4 vCPUs (AMD EPYC).", "The learned potential PET-OMat, screening and relaxations of candidate slabs, 3 runs (at most 96 atoms): from 27 s (1 face) to 2.5 min (13 faces) on 16 vCPUs (AMD EPYC), summing to 3.7 min.", "r²SCAN relaxation in a fixed cell, 5 runs (spin-polarised, cell with vacuum): from 28 s (16 atoms, 81 k-points, 5 steps) to 8.0 min (64 atoms, 30 k-points, 5 steps) on 16 vCPUs (AMD EPYC), summing to 16 min.", "r²SCAN single point, 10 runs (spin-polarised): from 18 s (8 atoms, 2,352 k-points) to 6.7 min (64 atoms, 56 k-points, cell with vacuum) on 16 vCPUs (AMD EPYC), summing to 21 min.", "Together these used 11 vCPU-hours.", "These runs were for 5 cuts of its faces together."]}}